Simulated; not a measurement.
{"formula": "CsZr2(PO4)3", "space_group": "R-3c", "property": "infrared spectrum", "method": {"name": "r²SCAN, from the harmonic vibrations at Γ and the Born charges", "program": "dft", "known_error": "In our tests of r²SCAN on 200 measured infrared and Raman lines of 41 crystals, half of the frequencies were within 1.6% and nine in ten within 7%, soft ones worst, but no intensity was compared with a measurement."}, "notes": ["By symmetry, the optical modes are 8A1g + 17Eg, seen in Raman spectra alone; 9A2u + 18Eu, seen in infrared spectra alone; and 9A1u + 9A2g, seen in neither.", "Only a few kinds of bond are examined in naming a mode's motion, so it may also stretch others.", "The lines are at their harmonic, transverse frequencies. Stability away from Γ wasn't calculated. Intensities are areas, averaged over directions and for a mole of the formula as it's written. A relative one has the largest as 100, and is null where symmetry forbids the line. Brackets give the direction of the field that is absorbed. Only the main shares of the kinetic energy are given.", "The remaining notes are on the crystal's structure and ground state.", "The gap in r²SCAN is typically 20 to 30% too narrow, by our tests."], "values": {"infrared_active_lines": 27, "strongest_line_cm-1": 991, "its_intensity_km_per_mol": 9602, "total_intensity_km_per_mol": 21723, "highest_polar_longitudinal_frequency_cm-1": 1205, "lines": [{"frequency_cm-1": 45, "symmetry": "Eu (⊥ c)", "relative_intensity": 0, "raman_active": false, "kinetic_energy": "Cs 97%"}, {"frequency_cm-1": 55, "symmetry": "Eu (⊥ c)", "relative_intensity": 0, "raman_active": false, "kinetic_energy": "Cs 78%"}, {"frequency_cm-1": 67, "symmetry": "A2g", "relative_intensity": null, "raman_active": false, "kinetic_energy": "O 93%", "motion": "turns PO₄ groups"}, {"frequency_cm-1": 96, "symmetry": "A1u", "relative_intensity": null, "raman_active": false, "kinetic_energy": "Cs 93%"}, {"frequency_cm-1": 104, "symmetry": "Eg", "relative_intensity": null, "raman_active": true, "kinetic_energy": "O 88%", "motion": "turns PO₄ groups"}, {"frequency_cm-1": 113, "symmetry": "A2u (∥ c)", "relative_intensity": 0, "raman_active": false, "kinetic_energy": "Cs 68%, O 17%"}, {"frequency_cm-1": 129, "symmetry": "Eu (⊥ c)", "relative_intensity": 0, "raman_active": false, "kinetic_energy": "O 83%", "motion": "turns PO₄ groups"}, {"frequency_cm-1": 132, "symmetry": "A1g", "relative_intensity": null, "raman_active": true, "kinetic_energy": "Zr 59%, O 31%"}, {"frequency_cm-1": 133, "symmetry": "Eg", "relative_intensity": null, "raman_active": true, "kinetic_energy": "O 84%", "motion": "turns PO₄ groups"}, {"frequency_cm-1": 134, "symmetry": "Eg", "relative_intensity": null, "raman_active": true, "kinetic_energy": "Zr 66%, O 23%"}, {"frequency_cm-1": 140, "symmetry": "A2u (∥ c)", "relative_intensity": 0, "raman_active": false, "kinetic_energy": "O 94%", "motion": "turns PO₄ groups"}, {"frequency_cm-1": 154, "symmetry": "A2u (∥ c)", "relative_intensity": 0, "raman_active": false, "kinetic_energy": "O 66%, P 26%", "motion": "shifts PO₄ groups"}, {"frequency_cm-1": 157, "symmetry": "Eu (⊥ c)", "relative_intensity": 0, "raman_active": false, "kinetic_energy": "O 54%, Zr 27%, P 17%"}, {"frequency_cm-1": 162, "symmetry": "A1g", "relative_intensity": null, "raman_active": true, "kinetic_energy": "O 84%, P 16%", "motion": "turns PO₄ groups"}, {"frequency_cm-1": 167, "symmetry": "A2g", "relative_intensity": null, "raman_active": false, "kinetic_energy": "O 41%, Zr 30%, P 29%", "motion": "shifts PO₄ groups"}, {"frequency_cm-1": 168, "symmetry": "Eg", "relative_intensity": null, "raman_active": true, "kinetic_energy": "O 83%, P 17%", "motion": "shifts PO₄ groups"}, {"frequency_cm-1": 172, "symmetry": "Eg", "relative_intensity": null, "raman_active": true, "kinetic_energy": "O 65%, Zr 22%"}, {"frequency_cm-1": 175, "symmetry": "A1u", "relative_intensity": null, "raman_active": false, "kinetic_energy": "O 83%", "motion": "turns PO₄ groups"}, {"frequency_cm-1": 194, "symmetry": "A2g", "relative_intensity": null, "raman_active": false, "kinetic_energy": "O 80%"}, {"frequency_cm-1": 204, "symmetry": "Eu (⊥ c)", "relative_intensity": 0, "raman_active": false, "kinetic_energy": "O 95%", "motion": "turns PO₄ groups"}, {"frequency_cm-1": 208, "symmetry": "Eu (⊥ c)", "relative_intensity": 5, "raman_active": false, "kinetic_energy": "O 70%, Zr 23%"}, {"frequency_cm-1": 237, "symmetry": "A2g", "relative_intensity": null, "raman_active": false, "kinetic_energy": "O 50%, Zr 43%"}, {"frequency_cm-1": 239, "symmetry": "Eu (⊥ c)", "relative_intensity": 2, "raman_active": false, "kinetic_energy": "Zr 55%, O 41%"}, {"frequency_cm-1": 240, "symmetry": "A2u (∥ c)", "relative_intensity": 5, "raman_active": false, "kinetic_energy": "O 76%, Zr 23%", "motion": "turns PO₄ groups"}, {"frequency_cm-1": 261, "symmetry": "Eg", "relative_intensity": null, "raman_active": true, "kinetic_energy": "Zr 54%, O 43%"}, {"frequency_cm-1": 268, "symmetry": "A1u", "relative_intensity": null, "raman_active": false, "kinetic_energy": "Zr 65%, O 31%"}, {"frequency_cm-1": 285, "symmetry": "Eg", "relative_intensity": null, "raman_active": true, "kinetic_energy": "O 81%"}, {"frequency_cm-1": 285, "symmetry": "A1g", "relative_intensity": null, "raman_active": true, "kinetic_energy": "O 67%, Zr 31%"}, {"frequency_cm-1": 287, "symmetry": "Eu (⊥ c)", "relative_intensity": 1, "raman_active": false, "kinetic_energy": "O 83%", "motion": "shifts PO₄ groups"}, {"frequency_cm-1": 293, "symmetry": "A1u", "relative_intensity": null, "raman_active": false, "kinetic_energy": "O 74%, Zr 18%"}, {"frequency_cm-1": 305, "symmetry": "Eu (⊥ c)", "relative_intensity": 25, "raman_active": false, "kinetic_energy": "O 67%, Zr 29%"}, {"frequency_cm-1": 308, "symmetry": "Eg", "relative_intensity": null, "raman_active": true, "kinetic_energy": "O 69%, Zr 24%", "motion": "stretches Zr–O"}, {"frequency_cm-1": 308, "symmetry": "A2u (∥ c)", "relative_intensity": 20, "raman_active": false, "kinetic_energy": "O 72%, Zr 27%", "motion": "stretches Zr–O"}, {"frequency_cm-1": 363, "symmetry": "A2g", "relative_intensity": null, "raman_active": false, "kinetic_energy": "O 81%, P 19%", "motion": "shifts PO₄ groups"}, {"frequency_cm-1": 377, "symmetry": "Eu (⊥ c)", "relative_intensity": 2, "raman_active": false, "kinetic_energy": "O 99%", "motion": "bends PO₄ groups"}, {"frequency_cm-1": 394, "symmetry": "Eg", "relative_intensity": null, "raman_active": true, "kinetic_energy": "O 96%", "motion": "bends PO₄ groups"}, {"frequency_cm-1": 417, "symmetry": "A1g", "relative_intensity": null, "raman_active": true, "kinetic_energy": "O 98%", "motion": "bends PO₄ groups"}, {"frequency_cm-1": 420, "symmetry": "Eu (⊥ c)", "relative_intensity": 2, "raman_active": false, "kinetic_energy": "O 98%", "motion": "bends PO₄ groups"}, {"frequency_cm-1": 424, "symmetry": "A1u", "relative_intensity": null, "raman_active": false, "kinetic_energy": "O 92%", "motion": "bends PO₄ groups"}, {"frequency_cm-1": 434, "symmetry": "Eg", "relative_intensity": null, "raman_active": true, "kinetic_energy": "O 98%", "motion": "bends PO₄ groups"}, {"frequency_cm-1": 442, "symmetry": "A1g", "relative_intensity": null, "raman_active": true, "kinetic_energy": "O 97%", "motion": "bends PO₄ groups"}, {"frequency_cm-1": 452, "symmetry": "A1u", "relative_intensity": null, "raman_active": false, "kinetic_energy": "O 90%", "motion": "bends PO₄ groups"}, {"frequency_cm-1": 549, "symmetry": "Eg", "relative_intensity": null, "raman_active": true, "kinetic_energy": "O 59%, P 40%", "motion": "bends PO₄ groups"}, {"frequency_cm-1": 552, "symmetry": "Eu (⊥ c)", "relative_intensity": 0, "raman_active": false, "kinetic_energy": "O 58%, P 42%", "motion": "bends PO₄ groups"}, {"frequency_cm-1": 557, "symmetry": "Eu (⊥ c)", "relative_intensity": 0, "raman_active": false, "kinetic_energy": "O 58%, P 37%", "motion": "bends PO₄ groups"}, {"frequency_cm-1": 560, "symmetry": "A2u (∥ c)", "relative_intensity": 0, "raman_active": false, "kinetic_energy": "O 53%, P 41%", "motion": "bends PO₄ groups"}, {"frequency_cm-1": 566, "symmetry": "A1u", "relative_intensity": null, "raman_active": false, "kinetic_energy": "O 61%, P 39%", "motion": "bends PO₄ groups"}, {"frequency_cm-1": 568, "symmetry": "A2g", "relative_intensity": null, "raman_active": false, "kinetic_energy": "O 62%, P 38%", "motion": "bends PO₄ groups"}, {"frequency_cm-1": 580, "symmetry": "Eg", "relative_intensity": null, "raman_active": true, "kinetic_energy": "O 62%, P 31%", "motion": "bends PO₄ groups"}, {"frequency_cm-1": 581, "symmetry": "A1g", "relative_intensity": null, "raman_active": true, "kinetic_energy": "O 64%, P 29%", "motion": "bends PO₄ groups"}, {"frequency_cm-1": 622, "symmetry": "A2u (∥ c)", "relative_intensity": 0, "raman_active": false, "kinetic_energy": "O 63%, P 37%", "motion": "bends PO₄ groups"}, {"frequency_cm-1": 626, "symmetry": "Eg", "relative_intensity": null, "raman_active": true, "kinetic_energy": "O 67%, P 30%", "motion": "bends PO₄ groups"}, {"frequency_cm-1": 629, "symmetry": "Eu (⊥ c)", "relative_intensity": 2, "raman_active": false, "kinetic_energy": "O 70%, P 26%", "motion": "bends PO₄ groups"}, {"frequency_cm-1": 641, "symmetry": "A2g", "relative_intensity": null, "raman_active": false, "kinetic_energy": "O 71%, P 24%", "motion": "bends PO₄ groups"}, {"frequency_cm-1": 991, "symmetry": "Eu (⊥ c)", "relative_intensity": 100, "raman_active": false, "kinetic_energy": "O 61%, P 39%", "motion": "stretches P–O antisymmetrically"}, {"frequency_cm-1": 997, "symmetry": "Eu (⊥ c)", "relative_intensity": 7, "raman_active": false, "kinetic_energy": "O 62%, P 38%", "motion": "stretches P–O antisymmetrically"}, {"frequency_cm-1": 999, "symmetry": "Eg", "relative_intensity": null, "raman_active": true, "kinetic_energy": "O 63%, P 37%", "motion": "stretches P–O antisymmetrically"}, {"frequency_cm-1": 1005, "symmetry": "A1g", "relative_intensity": null, "raman_active": true, "kinetic_energy": "O 59%, P 41%", "motion": "stretches P–O antisymmetrically"}, {"frequency_cm-1": 1007, "symmetry": "Eg", "relative_intensity": null, "raman_active": true, "kinetic_energy": "O 61%, P 39%", "motion": "stretches P–O antisymmetrically"}, {"frequency_cm-1": 1016, "symmetry": "A2g", "relative_intensity": null, "raman_active": false, "kinetic_energy": "O 59%, P 41%", "motion": "stretches P–O antisymmetrically"}, {"frequency_cm-1": 1019, "symmetry": "A2u (∥ c)", "relative_intensity": 51, "raman_active": false, "kinetic_energy": "O 59%, P 41%", "motion": "stretches P–O antisymmetrically"}, {"frequency_cm-1": 1024, "symmetry": "Eg", "relative_intensity": null, "raman_active": true, "kinetic_energy": "O 71%, P 29%", "motion": "stretches P–O antisymmetrically"}, {"frequency_cm-1": 1034, "symmetry": "Eu (⊥ c)", "relative_intensity": 0, "raman_active": false, "kinetic_energy": "O 65%, P 35%", "motion": "stretches P–O antisymmetrically"}, {"frequency_cm-1": 1043, "symmetry": "Eu (⊥ c)", "relative_intensity": 0, "raman_active": false, "kinetic_energy": "O 95%", "motion": "stretches P–O"}, {"frequency_cm-1": 1045, "symmetry": "A1u", "relative_intensity": null, "raman_active": false, "kinetic_energy": "O 98%", "motion": "stretches P–O symmetrically"}, {"frequency_cm-1": 1046, "symmetry": "Eg", "relative_intensity": null, "raman_active": true, "kinetic_energy": "O 88%", "motion": "stretches P–O"}, {"frequency_cm-1": 1070, "symmetry": "A1g", "relative_intensity": null, "raman_active": true, "kinetic_energy": "O 99%", "motion": "stretches P–O symmetrically"}, {"frequency_cm-1": 1178, "symmetry": "A2u (∥ c)", "relative_intensity": 2, "raman_active": false, "kinetic_energy": "O 68%, P 32%", "motion": "stretches P–O antisymmetrically"}, {"frequency_cm-1": 1188, "symmetry": "A1u", "relative_intensity": null, "raman_active": false, "kinetic_energy": "O 66%, P 34%", "motion": "stretches P–O antisymmetrically"}, {"frequency_cm-1": 1217, "symmetry": "A2g", "relative_intensity": null, "raman_active": false, "kinetic_energy": "O 64%, P 36%", "motion": "stretches P–O antisymmetrically"}]}, "structure": {"cell": {"a": 8.619, "c": 25.093}, "sites": [["Cs", "6b", 0, 0, 0], ["Zr", "12c", 0, 0, 0.1531], ["P", "18e", 0.2823, 0, 0.25], ["O", "36f", 0.0262, 0.2051, 0.8965], ["O", "36f", 0.0674, 0.2177, 0.2032]], "relaxed_in": "r²SCAN", "starting_structure": "a measured one from the Crystallography Open Database"}, "ground_state": {"method": "r²SCAN", "program": "dft", "energy_above_hull_meV_per_atom": 0, "magnetic_order": "none"}, "notes_on_the_results": {"notes": ["The Born charges, as means over directions and each element's atoms, are 1.37 for Cs, 5.63 for Zr, 4.39 for P and −2.15 for O. A line's dipole needn't follow from the mean Born charges, since their principal values run from −4.29 to −1.08 for O."]}, "run_times": {"this_property": ["r²SCAN DFPT Γ-point phonons, permittivity and Born charges with their ground state (36 atoms, 25 k-points, further k-points of its own for the field's response): 2.2 min on 16 vCPUs (AMD EPYC)."]}}